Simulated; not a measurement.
{"formula": "Rb2KYF6", "space_group": "P2_1/c", "property": "elastic stiffness", "method": {"name": "r²SCAN, from the stresses under strains of about 1% with the atoms relaxed, at 0 K", "program": "dft", "known_error": "In our tests of r²SCAN on semiconductors and insulators without moments, the bulk modulus was typically 6% from the measured one (167 crystals), and the shear modulus 4%, mostly too high (57)."}, "notes": ["The constants are the independent ones, in Voigt's notation, with x along a and y in the plane of a and b.", "The first three moduli are a polycrystal's, as Hill's means of Reuss's and Voigt's bounds, and they give the sound speeds and the Debye temperature. The hydrostatic bulk modulus is a single crystal's, in the limit of zero pressure. The minimum conductivity is Cahill's estimate of what vibrations alone would carry in the same solid fully disordered, at high temperature, and isn't the crystal's.", "An elastically stable crystal can still have unstable vibrations.", "The remaining notes are on the crystal's structure and ground state.", "The gap of a halide in r²SCAN is typically 25 to 35% too narrow, by our tests."], "values": {"bulk_modulus_GPa": 34.4, "shear_modulus_GPa": 13.1, "young_modulus_GPa": 34.9, "poisson_ratio": 0.33, "elastically_stable": true, "elastic_constants_GPa": {"C11": 48.7, "C12": 30.8, "C13": 24.0, "C22": 52.6, "C23": 20.9, "C33": 56.9, "C44": 13.2, "C55": 10.9, "C66": 16.6, "C15": 0.5, "C25": -2.2, "C35": 3.5, "C46": -2.0}, "density_g_per_cm3": 3.47, "hydrostatic_bulk_modulus_GPa": 34.4, "bulk_modulus_bounds_GPa": [34.4, 34.4], "shear_modulus_bounds_GPa": [12.6, 13.6], "universal_anisotropy_index": 0.43, "bulk_over_shear_modulus": 2.62, "young_moduli_along_x_y_z_GPa": [27.8, 31.6, 42.8], "linear_compressibilities_along_x_y_z_per_TPa": [9.7, 9.19, 10.2], "longitudinal_sound_speed_km_per_s": 3.86, "transverse_sound_speed_km_per_s": 1.94, "mean_sound_speed_km_per_s": 2.18, "debye_temperature_K": 240, "minimum_lattice_thermal_conductivity_W_per_m_K": 0.59}, "structure": {"cell": {"a": 6.472, "b": 6.643, "c": 11.202, "beta": 124.93}, "sites": [["Rb", "4e", 0.2349, 0.0454, 0.7482], ["K", "2a", 0, 0, 0], ["Y", "2d", 0.5, 0, 0.5], ["F", "4e", 0.1891, 0.1864, 0.4582], ["F", "4e", 0.2633, 0.7349, 0.4456], ["F", "4e", 0.3643, 0.0376, 0.2735]], "relaxed_in": "r²SCAN", "starting_structure": "a calculated one from the Materials Project"}, "ground_state": {"method": "r²SCAN", "program": "dft", "energy_above_hull_meV_per_atom": 5, "magnetic_order": "none"}, "run_times": {"this_property": ["r²SCAN relaxation in a fixed cell for the elastic constants, 9 runs (20 atoms, 60 k-points): from 17 s (1 step) to 1.7 min (3 steps) on 4 vCPUs, summing to 8.1 min."]}}